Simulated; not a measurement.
{"material": "amorphous Si₉₀Li₁₀ oxide", "nominal_atomic_percent": {"Li": 3.51, "O": 64.91, "Si": 31.58}, "how_its_cells_were_made": "The learned potential PET-MAD-S 1.6 cooled 6 melts of about 101 atoms (starting temperature 4400 to 4500 K) at 120 K/ps, with its pressure corrected to DFT's, to 45% of their starting temperature, and then to 300 K in a few ps. VASP, in r²SCAN+rVV10 without spin, then relaxed each glass's atoms and volume at 0 K. Springs kept the hot anions from pairing. So fast a quench leaves more disorder than a real glass has, and the composition may really crystallise or unmix.", "cells": 6, "density": {"method": "The volume that VASP's r²SCAN+rVV10 gave after the learned potential's quench.", "known_error": "It was 4% from the measured density (root mean square) in 45 oxide glasses and dense films.", "g_per_cm3": 2.28}, "thermal_conductivity": {"method": "Calculated by the harmonic theory of Allen and Feldman, in r²SCAN+rVV10 without spin, by our plane-wave PAW DFT code. That relaxed each cell's atoms again at its volume, to 0.003 eV/Å, and found its force constants by perturbation theory, at 500 eV and Γ. They were interpolated to 4×4×4 wavevectors, with the long-ranged forces of the Born charges. A mode's diffusivity sums its couplings to the others by the heat flux, and we gave that sum's delta function a Gaussian's standard deviation of 1.4 to 1.5 meV, which is four spacings of the lower half of the modes. The modes have Bose–Einstein statistics, and the structure is frozen at every temperature. Anharmonicity, the long free paths of sound waves, any electrons' heat and a film's interfaces are left out.", "known_error": "It usually reads low, and it failed its check on films. For about 55 bulk oxide glasses at room temperature, it gave a median 0.8 of the measured value, and 0.65 to 1.1 for eight in ten. About a quarter of those were measured as diffusivities, which we multiplied by our own heat capacities. For 19 oxide and nitride films the median was 0.8 too, but that range was 0.5 to 1.6, and it predicted the changes between one laboratory's films no better than assuming none. In–Zn and In–Ga–Zn oxides read 0.45 to 0.75, and no oxide of Hf or Zr could be checked. Other temperatures are nearly unchecked, and the cold values can be much lower still, as Si₃N₄'s was at 100 K.", "numerical_tests": "In tests on three to fourteen oxide cells each, other k-points, a higher cutoff or HSE06 moved the value at 300 K by under 2%. Twice the atoms moved Al₂O₃'s by 2%, and SiO₂'s by −1 ± 8%. VASP's force constants, with our own sum, agreed within 3% in two cells.", "cautions": ["Some of these results are doubtful; see the notes after them."], "at_300_k_w_per_m_k": 0.997, "its_standard_error_over_the_cells": 0.02, "by_cell_at_300_k_w_per_m_k": {"1": 1.05, "2": 0.947, "3": 0.951, "4": 1.03, "5": 0.942, "6": 1.07}, "thermal_diffusivity_at_300_k_mm2_per_s": 0.571, "by_temperature_w_per_m_k": {"100 K": 0.49, "150 K": 0.687, "200 K": 0.824, "250 K": 0.923, "300 K": 0.997, "400 K": 1.1, "500 K": 1.16, "600 K": 1.2}, "notes_on_the_results": {"cautions": ["In cells 1 and 4, some interpolated modes away from Γ are imaginary, and are left out."]}}, "minimum_thermal_conductivity": {"method": "Cahill and Pohl's formula, for comparison, with the speeds of sound from Voigt's averages of VASP's r²SCAN+rVV10 elastic constants. For those a learned potential proposed how the ions follow a strain.", "known_error": "For about 75 oxides and nitrides, the value at 300 K was a median 1.0 times the measured one, and 0.7 to 1.6 for eight in ten. Such cells' Young's moduli average about a fifth under the measured ones, so the speeds are probably a tenth low.", "longitudinal_and_transverse_speeds_km_per_s": [5.64, 3.5], "at_300_k_w_per_m_k": 1.0, "at_high_temperature_w_per_m_k": 1.2}, "thermodynamics": {"method": "Our harmonic sums over the same r²SCAN+rVV10 modes of our DFT code, at constant volume.", "known_error": "They weren't checked against measurements. They leave out anharmonicity, expansion, the glass transition and the configurational entropy.", "heat_capacity_j_per_g_k": {"100 K": 0.272, "150 K": 0.428, "200 K": 0.56, "250 K": 0.671, "300 K": 0.764, "400 K": 0.907, "500 K": 1.0, "600 K": 1.07}, "vibrational_entropy_at_300_k_j_per_k_and_mole_of_atoms": 14.2, "zero_point_energy_mev_per_atom": 103.0}, "vibrations": {"method": "Our sums over the same harmonic r²SCAN+rVV10 modes and Allen–Feldman diffusivities of our DFT code, with the cells pooled. A participation ratio is 1 where all atoms share a mode's energy equally.", "known_error": "They weren't checked against measurements. In four cells of various glasses, VASP's wavenumbers agreed within about 5 cm⁻¹ (root mean square). So small a cell describes the lowest band poorly, and overstates a localised mode's participation ratio.", "columns": ["per cent of the modes", "their mean diffusivity in mm²/s", "per cent of the conductivity at 300 K", "their mean participation ratio at Γ", "per cent of the infrared intensity at Γ, by the Born charges of every cell"], "by_wavenumber_per_cm": {"0 to 100": [6.2, 0.97, 17.4, 0.48, 0.1], "100 to 200": [11.4, 0.844, 27.0, 0.49, 0.6], "200 to 300": [11.6, 0.681, 20.6, 0.49, 1.1], "300 to 400": [13.5, 0.506, 15.9, 0.49, 3.8], "400 to 500": [12.4, 0.349, 8.9, 0.47, 11.8], "500 to 600": [5.6, 0.288, 2.8, 0.37, 3.6], "600 to 700": [4.7, 0.371, 2.4, 0.37, 2.3], "700 to 800": [6.4, 0.335, 2.3, 0.31, 3.9], "800 to 900": [6.8, 0.183, 1.1, 0.24, 5.7], "900 to 1000": [3.0, 0.056, 0.1, 0.08, 10.8], "1000 to 1100": [8.4, 0.152, 0.6, 0.19, 40.8], "1100 to 1200": [7.3, 0.256, 0.7, 0.23, 12.0], "1200 to 1300": [2.8, 0.258, 0.2, 0.1, 3.6]}}, "dielectric_response": {"method": "Perturbation theory in r²SCAN+rVV10 by our DFT code, on a shifted 2×2×2 mesh, with the ions' part from the harmonic modes at Γ. One soft mode can dominate that part in a cell, so these are medians over every cell.", "known_error": "These weren't themselves checked against measurements. In 356 oxide cells both constants were a median 2% above those of a method in VASP, whose static constant erred by about 25% against measured oxides. That one was 1.6 to 1.8 times too high for five of nine films with much La or Zr, and only 0.4 to 0.6 of the four highest measured constants, those of Nb₂O₅, SrTa₂O₆, LaLuO₃ and a bismuth borate.", "electronic_dielectric_constant": 2.2, "static_dielectric_constant": 4.56, "mean_born_charges_e": {"Li": 1.06, "O": -1.62, "Si": 3.21}}, "run_times": ["r²SCAN+rVV10 relaxation, perturbation theory with a field and Allen–Feldman sums in our DFT code, 6 runs (99 to 102 atoms): 373 to 464 s each on 16 vCPUs (AMD EPYC)."]}